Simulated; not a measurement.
{"formula": "FePt3", "space_group": "P6_3/mmc", "property": "relaxed structure and formation energy", "method": {"name": "r²SCAN", "program": "our DFT code", "known_error": "On magnetic metals in our tests, it missed measured formation enthalpies by 0.08 eV per atom and volumes by 2% on average. Its competing phases and elements may have used any of our builds. Put on one zero, their energies agreed within 0.13 meV per atom in nine of ten, but about one magnetic run in fifty ended in another state."}, "notes": ["A learned potential took the relaxation's first steps, and DFT finished it. No distortion of lower symmetry was looked for, except any that an order of spins or orbitals brings, so the crystal may be unstable against one.", "The values with spin–orbit coupling rest on a further run, with no atom moved and the spins started along c. All the others leave it out. In our tests on six compounds, our DFT code and VASP differed by 0.01 eV per atom on average in the coupling's effect on the formation energy.", "The hull is built from a list of measured and predicted phases of these elements, in the same method. Most of those were relaxed by a learned potential and then loosely by DFT, which in a few left the potential's cell as it was.", "In our tests the cohesive energies of 22 transition metals missed by 0.4 eV per atom on average, and a compound carries its elements' errors in proportion.", "The states at the Fermi level are averaged over about 0.1 eV.", "The formation energy is relative to ferromagnetic bcc Fe and fcc Pt.", "r²SCAN puts the magnetic metals Cr, Fe and Co too low in energy beside many of their compounds, so one that has been made can seem unstable, most of all where that element is among its competing phases. In our tests, the formation energies of CoSb, Co₂P, Zr₂Co, HfCo₂, FeGe, FeSi and Cr₃Si lay about 0.1 to 0.2 eV per atom above measured ones, but those of Pt's alloys with Cr or Fe (CrPt₃, FePt, FePt₃ and Fe₃Pt) lay about as far below.", "r²SCAN can give a metal moments that are too large, or that the real one lacks, and can choose the wrong order."], "values": {"formation_energy_eV_per_atom": -0.249, "energy_above_hull_meV_per_atom": 48, "cohesive_energy_eV_per_atom": 5.68, "band_gap_eV": 0.0, "states_at_fermi_level_per_eV_per_atom": 0.59, "unenhanced_sommerfeld_coefficient_mJ_per_K2_per_mol_of_atoms": 1.4, "density_g_per_cm3": 18.07, "volume_Å3_per_atom": 14.73, "magnetic_order": "ferromagnetic", "kind_of_order_is_decided_in_this_method": true, "net_moment_μB_per_formula_unit": 4.94, "formation_energy_with_spin_orbit_eV_per_atom": -0.231, "band_gap_with_spin_orbit_eV": 0.0, "states_at_fermi_level_with_spin_orbit_per_eV_per_atom": 0.65, "dimensions_of_bonding": 3, "is_polar": false, "nearest_neighbours_Å": {"Fe–Pt": 2.73}, "neighbours": {"Fe": "12 Pt (6 at 2.73 and 6 at 2.76 Å) [anticuboctahedron]", "Pt": "4 Fe (2 at 2.73 and 2 at 2.76 Å) and 8 Pt (2 at 2.74, 4 at 2.75 and 2 at 2.79 Å) [anticuboctahedron]"}, "shortest_distances_of_other_pairs_Å": {"Fe–Fe": 3.89}, "lowest_mixture_of_other_formulas": [{"formula": "FePt2", "space_group": "I4/mmm", "share_of_atoms": 0.5, "formation_energy_eV_per_atom": -0.308, "structure_is_from": "Alexandria"}, {"formula": "FePt5", "space_group": "Cmmm", "share_of_atoms": 0.5, "formation_energy_eV_per_atom": -0.225, "structure_is_from": "OQMD"}], "energy_above_that_mixture_meV_per_atom": 18}, "measured": ["Measured on Pt3Fe (isoferroplatinum, Pm-3m): density 18.42 g/cm³ (calculated from X-ray cell).", "Measured on Pt3Fe (isoferroplatinum, Pm-3m): density 18.41 g/cm³ (calculated from X-ray cell).", "Measured on FePt3 (Pm-3m): formation enthalpy -82.78 kJ/mol (high-temperature direct synthesis calorimetry).", "Measured on FePt3 (Pm-3m): formation enthalpy -82.6 kJ/mol (give or take 0.024).", "Measured on FePt3 (disordered fcc, Fm-3m): saturation moment per atom 1 μB (disordered by cold working, low temperature).", "Measured on Fe0.25Pt0.75 (alloy, Fm-3m): saturation moment per atom 0.94 μB (4.2 K, magnetization).", "Measured on FePt3 (Pm-3m): volume 14.42 Å³/atom (diffraction)."], "structure": {"cell": {"a": 5.527, "c": 4.454}, "sites": [["Fe", "2c", "1/3", "2/3", 0.25], ["Pt", "6h", 0.832, 0.664, 0.25]], "relaxed_in": "r²SCAN", "before_relaxation": {"source": "a calculated one from the Alexandria database", "space_group": "P6_3/mmc", "cell": {"a": 5.552, "c": 4.5}, "sites": [["Fe", "2c", "1/3", "2/3", 0.25], ["Pt", "6h", 0.8321, 0.6642, 0.25]]}}, "notes_on_the_results": {"notes": ["The crystal lies 48 meV per atom above another structure of this formula, a measured one (COD 9013737) in space group Pm-3m. That structure has a formation energy of −0.297 eV per atom and 14.6 Å³ per atom, and is listed with 4 atoms in its primitive cell. On its own mesh of k-points, that structure's gap is zero in r²SCAN."]}, "run_times": {"relaxation_and_ground_state": ["The learned potential PET-OMat, first guess at the structure, which DFT may not use (8 atoms): 13 s on 4 vCPUs (Intel Xeon).", "Our DFT code, r²SCAN single point, 9 runs (8 atoms): from 7 s (441 k-points, light settings) to 26 s (891 k-points, spin-polarised) on 4 vCPUs (AMD EPYC), summing to 2.2 min.", "Our DFT code, r²SCAN single point, 7 runs (spin-polarised): from 8 s (16 atoms, 245 k-points, light settings) to 50 s (32 atoms, 192 k-points) on 16 vCPUs (AMD EPYC), summing to 2.5 min.", "Our DFT code, r²SCAN relaxation, 4 runs (spin-polarised): from 11 s (8 atoms, 441 k-points, 5 steps) to 56 s (32 atoms, 192 k-points, 3 steps) on 16 vCPUs, summing to 2.3 min.", "Our DFT code, r²SCAN single point with band energies (8 atoms, 891 k-points, bands at 166 k-points, spin-polarised): 17 s on 16 vCPUs (AMD EPYC).", "Our DFT code, r²SCAN single point with density of states (8 atoms, 189 k-points, 1,512-point k-mesh for the density of states, spin-polarised): 31 s on 4 vCPUs (AMD EPYC).", "Our DFT code, r²SCAN+SOC single point with density of states (8 atoms, 189 k-points, 1,512-point k-mesh for the density of states): 29 s on 16 vCPUs (AMD EPYC).", "Together these used 1.7 vCPU-hours."]}}